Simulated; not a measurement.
{"formula": "Bi3TaO7", "space_group": "C222_1", "property": "piezoelectric response", "method": {"name": "r²SCAN, from the Berry phases and stresses of strained cells, the Born charges and the vibrations at Γ, at 0 K", "program": "dft", "known_error": "In our tests of r²SCAN on three crystals like wurtzite, d₃₃ was 2 to 20% from the measured one, and a soft crystal's coefficients, or those whose electrons' and atoms' parts largely cancel, can be much further off."}, "notes": ["The values leave out spin–orbit coupling.", "The remaining notes are on the crystal's structure and ground state.", "With spin–orbit coupling a gap in r²SCAN is usually too narrow, so it needn't be nearer the real one than the gap without."], "caution": "Some of these results are doubtful; see the notes after them.", "structure": {"cell": {"a": 7.876, "b": 10.931, "c": 7.608}, "sites": [["Bi", "4a", 0.0475, 0, 0], ["Bi", "8c", 0.2388, 0.2553, 0.7573], ["Ta", "4a", 0.5052, 0, 0], ["O", "4b", 0, 0.1354, 0.25], ["O", "4b", 0, 0.5527, 0.25], ["O", "4b", 0, 0.863, 0.25], ["O", "8c", 0.161, 0.3701, 0.0518], ["O", "8c", 0.2027, 0.3855, 0.4612]], "relaxed_in": "r²SCAN", "starting_structure": "a calculated one from the Alexandria database"}, "values": {"largest_longitudinal_e_C_per_m2": null, "largest_longitudinal_d_pC_per_N": null, "largest_shear_d_pC_per_N": null, "size_of_hydrostatic_d_pC_per_N": null, "largest_longitudinal_g_mV_m_per_N": null, "largest_thickness_coupling_k2_percent": null, "largest_shear_thickness_coupling_k2_percent": null, "largest_clamped_film_e31f_C_per_m2": null, "largest_harvesting_figure_GPa": null, "e_C_per_m2": null, "d_pC_per_N": null}, "ground_state": {"method": "r²SCAN", "program": "dft", "energy_above_hull_meV_per_atom": 20, "magnetic_order": "none"}, "notes_on_the_results": {"notes": ["No reliable coefficients were found. A vibration at Γ is imaginary, at 150i cm⁻¹, so in r²SCAN the crystal would distort, unless zero-point motion or heat holds it. The response to a strain is given only at a minimum. That vibration's kinetic energy is 82% O and 18% Bi. Moving the atoms along the vibration at 150i cm⁻¹ would lower the space group to P2_1.", "The remaining notes are on the crystal's structure and ground state.", "The crystal lies 20 meV per atom above another structure of this formula, one built by analogy with a form of Gd₃TaO₇, in space group P-1.", "Without spin–orbit coupling, a wide gap in r²SCAN of an oxide of Bi is typically within about 10% of the measured edge of absorption."]}, "run_times": {"this_property": ["r²SCAN DFPT Γ-point phonons, permittivity and Born charges with their ground state (22 atoms, 48 k-points, further k-points of its own for the field's response): 7.7 min on 4 vCPUs (Intel Xeon 6975P-C)."]}}